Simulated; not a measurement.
{"formula": "V3Si2", "space_group": "P4/mbm", "property": "magnetic ground state among collinear orders", "method": {"name": "r²SCAN", "program": "dft", "known_error": "On metals of V to Ni other than oxides and halides in our tests, it told rightly whether a magnet has a net moment or is an antiferromagnet in 82 of 96, made strong magnets' net moments 14% too large on average, and gave moments to 13 of 22 that have no magnetic order. Its competing phases and elements may have used one too. Put on one zero, their energies agreed within 0.13 meV per atom in nine of ten, but about one magnetic run in fifty ended in another state."}, "notes": ["The moments are spins alone, and a site's is that within a sphere whose radius is about 0.4 of its atom's shortest bond.", "A label such as V1 counts that element's sites, in the structure's order.", "The polarisation is averaged over about 0.1 eV.", "Moments that are too large can reverse the polarisation's sign, as they do in iron.", "In our tests r²SCAN made most magnetic metals' net moments too large, a few by over half. A weak moment can be several times too large, and even a large one may not be real."], "caution": "Some of these results are doubtful; see the notes after them.", "values": {"magnetic_order": "ferromagnetic", "kind_of_order_is_decided_in_this_method": true, "net_moment_μB_per_formula_unit": 0.8, "magnetisation_T": 0.14, "site_moments_μB": {"V1": 0.98, "V2": -0.16}, "spin_polarisation_at_fermi_level_percent": 42, "list_of_orders": [{"order": "parallel spins", "energy_meV_per_magnetic_atom": 0}, {"order": "spins opposed in none of the V1–V1 pairs at 3.24 Å and half at 4.49 Å (0.6 μB on V)", "energy_meV_per_magnetic_atom": 26}, {"order": "spins opposed in all of the V1–V1 pairs at 3.24 Å and all at 4.49 Å (0.6 μB on V)", "energy_meV_per_magnetic_atom": 26}, {"order": "spins opposed in all of the V1–V1 pairs at 3.24 Å and half at 4.49 Å (0.4 μB on V)", "energy_meV_per_magnetic_atom": 30}]}, "structure": {"cell": {"a": 6.346, "c": 3.239}, "sites": [["V", "2a", 0, 0, 0], ["V", "4h", 0.17, 0.67, 0.5], ["Si", "4g", 0.3695, 0.8695, 0]], "relaxed_in": "r²SCAN", "starting_structure": "a calculated one from the Open Quantum Materials Database"}, "ground_state": {"method": "r²SCAN", "program": "dft", "energy_above_hull_meV_per_atom": 66}, "notes_on_the_results": {"notes": ["By their coarse meshes of k-points, the list's energies can be several meV off.", "This is the lowest state found from 15 collinear starts. The list's distances and energies, per magnetic atom, are from rougher runs with fewer k-points, on the structure relaxed from parallel spins. With the two compared states relaxed and with the full k-points, the best other state lies 24 meV per magnetic atom higher. The list leaves out the state without moments, which lies at +33. The atoms that count as magnetic here are 1/3 of the V."]}}